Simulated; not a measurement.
{"title": "H• breaking the Si–N back bond of (*N)₂SiF₂, from the Si side, on amorphous Si₃N₄ with 4.3 F and 4.3 NH per nm² (after 1 HF), at site 1", "sort": "a radical's attack on a back bond", "process": "chemical etching, by neutral molecules or atoms in a vacuum, with no ions, light or solvent", "equation": "(*N)₂SiF₂ + H(g) → (*N)SiHF₂ + *N•", "notation": "A star marks an atom that is bound to the rest of the solid, a dot a dangling bond, and (g) one molecule or atom in the gas.", "surface": "amorphous Si₃N₄ with 4.3 F and 4.3 NH per nm². The surface had already been through (*N)₃SiF + HF(g) → (*N)₂SiF₂ + *NH. Each earlier step gave the lowest such product that a search found, whatever its barrier. The values are those of this slab's site 1 alone, and a glass's other sites can differ widely, even with the same formula.", "molecules": ["H, hydrogen atom"], "series": [{"series": "A radical breaks one of a surface atom's bonds (the surface: amorphous Si₃N₄ with 4.3 F and 4.3 NH per nm²; the site: 1; the bond: to *N (a back bond); the atom's end groups: F₂; the atom's bonds to the solid: 2; the atom that the radical attacks: the reacting one; the earlier steps: 1 × HF)", "what_changes": "the etchant", "here": "H"}, {"series": "A radical breaks one of a surface atom's bonds (the etchant: H; the surface: amorphous Si₃N₄ with 4.3 F and 4.3 NH per nm²; the site: 1; the bond: to *N (a back bond); the atom's end groups: F₂; the atom's bonds to the solid: 2; the earlier steps: 1 × HF)", "what_changes": "the atom that the radical attacks", "here": "the reacting one"}, {"series": "A radical breaks one of a surface atom's bonds (the etchant: H; the atom's end groups: F₂; the atom's bonds to the solid: 2; the atom that the radical attacks: the reacting one; the earlier steps: 1 × HF; the kind of bond: one to the solid)", "what_changes": "the surface and its site", "here": "amorphous Si₃N₄ with 4.3 F and 4.3 NH per nm²; site 1; (*N)₂SiF₂; bond to *N (a back bond)"}, {"series": "A radical breaks one of a surface atom's bonds (the etchant: H; the surface: amorphous Si₃N₄ with 4.3 F and 4.3 NH per nm²; the site: 1; the atom's end groups at first: F; the atom that the radical attacks: the reacting one; the kind of bond: one to the solid; the earlier steps' gas: HF)", "what_changes": "the number of earlier steps on that atom", "here": "1, (*N)₂SiF₂, bond to *N (a back bond)"}], "method": {"slab": "The slab was cut from a glass that learned NEP potentials quenched from the melt, and that r²SCAN+rVV10 relaxed to zero stress. Its lower part is held, and the cut bonds there are capped with H. The learned PET-MAD-S 1.6 annealed both the glass and the slab's top, and r²SCAN+rVV10 then chose among several forms. For this record DFT relaxed all but the 39 held atoms of the slab's 97 (Si₃₁N₄₁H₁₉F₆), in a periodic cell of 10.73 by 10.87 Å at 87° (1.16 nm²) that is 22.5 Å high. The cell's sides and the held atoms' places were set beforehand, with our DFT code, another plane-wave PAW code.", "dft": "Plane-wave PAW DFT in VASP 6.6.1, with a cutoff of 500 eV, the Γ point alone, Gaussian smearing of 0.01 eV and a dipole correction. Each gas is one molecule in a box, at the same cutoff. The PAW datasets are VASP's F_GW_new, H_GW, N_GW_new and Si, whose projectors are applied in real space on slabs. Structures were converged on r²SCAN+rVV10's own forces, to 0.03 eV/Å unless a doubt says otherwise, by our optimiser, in which a learned potential only chooses the next point. Each energy is then a single point from a fresh start, with its total moment held at a whole number. Where a closed shell on a slab had orbitals that polarise easily, or a narrow gap, a start with opposed moments was tried too, and a triplet if that won, if the gap was narrow or, in r²SCAN+rVV10, if one atom had filled and empty levels close together. A molecule with a small gap was tried at other total moments. Other methods began from r²SCAN+rVV10's moments, and on a slab kept an open shell's total. The lowest state is given, and that search can miss a lower one. The values in HSE06-D3(BJ), rev-vdW-DF2 and RPBE are such single points on r²SCAN+rVV10's structures, and not those methods' own minima or saddles. RPBE has no dispersion term, so can put a state that dispersion binds, as it does a large adsorbed molecule, far too high. Short launches in RPBE start each run, seed its spins, and print the charges of r²SCAN+rVV10's orbitals, which they then hold still. Their energies and forces, of which VASP can warn, aren't used. HSE06's exact exchange is on VASP's coarser grid (PRECFOCK = Fast), which by an estimate puts about 1% of such cases off by 0.02 to 0.05 eV, or over 10% of a small value.", "search": "Paths were searched with the potential PET-MAD (PET-MAD-S 1.6, learned from r²SCAN without spin), with D3(BJ) added. From 2 choices of reacting atoms it relaxed 98 poses with the bonds half made, tried to climb from 4 of them to saddles, and drove the bonds from 26 other starts, and found 1 path. One of the lowest paths was then tried in DFT. A path, or another reaction altogether, may exist. Beside those counts, a second search from 26 new starts, with another learned potential, offered DFT one further path. Paths that begin after some other reaction were refused. Products with no other broken bond were also sought from every side of the bond. In a further try DFT led the etchant to the bond along 5 open lines, which PET-MAD had helped to choose. On a line, one of the etchant's atoms was held near points 0.2 Å apart while the rest relaxed roughly, and was then let go. Saddles were sought freely from the humps of any line that ended as asked. Of 5 starts, none gave the step's new bonds with no other change, and none took the etchant to another atom or bond. The adsorbed complex was relaxed from a minimum that this try or an earlier search had met.", "zero_point_terms": "They are harmonic, from the vibrations of 8 atoms at and around the reacting bonds, with all the others held. DFT's are from central differences of 0.03 Å, which soften the turning of an X–H, so that a free H₂'s or HF's reads up to about 200i cm⁻¹. "}, "known_errors": ["For five abstractions of H from silanes and germane by H or Br atoms in the gas, whose measured activation energies are 0.03 to 0.22 eV, r²SCAN+rVV10 and HSE06-D3(BJ) gave no barrier, and CCSD(T) on r²SCAN+rVV10's paths was 67% too low, so all missed our mark. The highest step of one atom's removal didn't predict the measured activation energies of eight whole etches of Si and SiO₂, and missed our mark. Three of those, all by halogens or their atoms, had a stage for which no path to a stable product was found, and the other five were off by 0.8 eV on average (about 80%). These checks, and any counts of repeated searches, are from calculations in our DFT code, another code. The quickest 26 of 28 steps that were searched afresh in both codes had the same sort of outcome, though in one a search found only a part of the path. Their r²SCAN+rVV10 barriers and other energies differed by a mean 0.018 eV (under 2%), and by at most 0.05 eV but for two reaction energies (0.13 and 0.28 eV), whose searches probably found different products. The other 2 weren't compared.", "In a random 44 steps with a whole barrier, a harder search from another seed moved that by a mean 0.04 eV (3%), and lowered no highest saddle by over 0.05 eV, but in two it found only a barrier 0.3 or 0.5 eV (5 or 48%) higher. Of eight with a partial or stray path, it lowered one by 1.05 eV (75% of those barriers' mean). Of 11 with no barrier, it gave a saddle in one. ", "Energies are electronic ones, extrapolated to no smearing, with no zero-point, thermal or entropy terms and no spin–orbit coupling. They hold for this slab and coverage, and the slab's size wasn't varied for this case.", "A surface that earlier steps prepared may not be in its lowest form. ", "So the lack of a path doesn't show that this step is hard."], "doubts": ["Semilocal DFT spreads an unpaired electron too widely, which usually lowers a radical's barriers, and can remove them.", "This is one patch of 1.2 nm² of one glass, whose sites differ from each other and from other patches'. Its top has tetrahedra that share an edge, which may be unusually reactive."], "reacting_bonds": {"mechanism_searched": "The radical binds to the reacting Si atom, and the bond parts. An attack on the bond's other atom is another step.", "where_the_product's_search_began": "directly", "bonds_to_form": ["Si71–H98"], "bonds_to_break": ["Si71–N66"]}, "outcome": "No path for this step was found, so the barrier is unknown. The search ended thus: “The search hadn't ended after 540 DFT calculations.” The product is the lowest that a separate search with the potential found, relaxed by DFT.", "values": [{"quantity": "barrier", "definition": "No path was found.", "eV": null}, {"quantity": "adsorption energy", "definition": "The energy of the adsorbed complex less that of the reactants apart. It's negative where the gas binds, before it reacts. Only places near the reacting sites were searched.", "eV": {"r²SCAN+rVV10": -0.11, "HSE06-D3(BJ)": -0.03, "rev-vdW-DF2": -0.11, "RPBE": 0.09}, "agreement": "The slab's 3 methods with dispersion agree on the sign, and span 0.08 eV, or 73% of r²SCAN+rVV10's value. RPBE, without dispersion, has the opposite sign to r²SCAN+rVV10.", "zero_point_term_to_add_eV": {"r²SCAN+rVV10": 0.04}}, {"quantity": "reaction energy", "definition": "The energy of the surface after the step less that of the reactants apart. It's negative where the step releases energy.", "eV": {"r²SCAN+rVV10": 0.0, "HSE06-D3(BJ)": 0.16, "rev-vdW-DF2": -0.1, "RPBE": -0.11}, "agreement": "The slab's 3 methods with dispersion disagree on the sign, and span 0.26 eV.", "zero_point_term_to_add_eV": {"r²SCAN+rVV10": 0.2}}], "states": {"about": "All of these are r²SCAN+rVV10's, unless a key names another method. An atom's number is its place in the cell, and a bonded neighbour is any atom within about 1.3 times the sum of the covalent radii, which at a saddle can be a mere contact. Energies count from the surface before the step, with any arriving gas far away. Stiff vibrations are the harmonic ones above 1300 cm⁻¹, of the atoms around the reacting bonds alone. An atom's moment is that within its Voronoi cell. A slab's gap and edges are those of the whole thin slab at its k-points, surface states and underside included, so they aren't the material's own. The dipole is the whole cell's, and is positive where its positive end is on top. Bader's charges are from VASP's smooth valence density, in basins that critic2 found, and in tests lay up to 0.23 e from those of our DFT code (about 6% of Si's, and 10% of H's). ", "in_order": [{"state": "the surface before the step", "is": "a minimum", "lengths_Å": {"Si71–N66": 1.74}, "bonded_neighbours_Å": {"N66": "Si71 1.74, Si51 1.75, Si63 1.75", "Si71": "F95 1.58, F96 1.58, N70 1.72, N66 1.74"}, "bader_charges_e": {"N66": -2.31, "Si71": 3.19}, "gap_eV": {"r²SCAN+rVV10": 4.18, "HSE06-D3(BJ)": 5.05}, "band_edges_from_the_vacuum_eV": {"r²SCAN+rVV10": {"highest_filled": -6.28, "lowest_empty": -2.1}, "HSE06-D3(BJ)": {"highest_filled": -6.97, "lowest_empty": -1.92}}, "dipole_e_Å": -0.65}, {"state": "the arriving gas", "is": "an atom of H", "bonded_neighbours_Å": {"H98": "none"}, "bader_charges_e": {"H98": 0.0}, "moments_muB": {"molecule": 1.0, "H98": 1.0}}, {"state": "the adsorbed complex", "is": "a minimum off the path, the lowest that was found with the gas whole, which may lie at another site", "energy_eV": -0.11, "lengths_Å": {"H98–Si69": 2.56, "H98–N70": 2.68}, "bonded_neighbours_Å": {"Si69": "N72 1.73, N50 1.74, N70 1.74, N57 1.81", "N70": "Si71 1.73, Si69 1.74, Si60 1.77", "H98": "none"}, "bader_charges_e": {"Si69": 3.06, "N70": -2.3, "H98": -0.01}, "moments_muB": {"cell": 1.0, "H98": 0.89}, "gap_eV": {"r²SCAN+rVV10": 2.39, "HSE06-D3(BJ)": 3.94}, "dipole_e_Å": -0.66}, {"state": "the surface after the step", "is": "a minimum", "energy_eV": 0.0, "lengths_Å": {"Si71–H98": 1.46, "Si71–N66": 3.22}, "stiff_vibrations_per_cm": [2316], "bonded_neighbours_Å": {"N66": "Si51 1.72, Si63 1.72", "Si71": "H98 1.46, F96 1.59, F95 1.59, N70 1.69", "H98": "Si71 1.46"}, "bader_charges_e": {"N66": -1.67, "Si71": 3.09, "H98": -0.64}, "moments_muB": {"cell": 1.0, "N66": 0.77, "N35": 0.12}, "gap_eV": {"r²SCAN+rVV10": 0.71, "HSE06-D3(BJ)": 1.73}, "band_edges_from_the_vacuum_eV": {"r²SCAN+rVV10": {"highest_filled": -6.31, "lowest_empty": -5.6}, "HSE06-D3(BJ)": {"highest_filled": -6.96, "lowest_empty": -5.22}}, "dipole_e_Å": -0.68}]}, "structures": {"about": "Positions in Å of the reacting groups and the atoms that hold them, with the vacuum along +z. The minima and saddles are r²SCAN+rVV10's. The slab is periodic in its plane, so two bonded atoms may be printed a cell apart.", "the surface before the step": "Si51 3.70 2.44 11.60; Si63 1.44 4.16 12.38; N66 2.31 2.66 12.63; N70 2.63 -0.12 13.44; Si71 2.23 1.49 13.92; F95 3.27 1.92 15.03; F96 0.81 1.53 14.63", "the surface after the step": "Si51 3.67 2.44 11.61; Si63 1.40 4.21 12.28; N66 2.18 2.68 12.42; N70 2.70 -0.37 13.54; Si71 2.37 0.62 14.88; F95 0.87 1.15 14.84; F96 2.44 -0.24 16.21; H98 3.30 1.74 15.00"}, "run_times": ["search for the lowest product with the learned potential PET-MAD and D3(BJ), 2 runs (97 to 98 atoms): 396 to 697 s each on 16 vCPUs (AMD EPYC).", "r²SCAN+rVV10 relaxation in VASP, with the learned potential PET-MAD choosing the steps, 2 runs (95 to 97 atoms): 328 to 342 s each on 16 vCPUs (AMD EPYC).", "r²SCAN+rVV10 single point in VASP, after a rough start in RPBE, 14 runs (95 to 98 atoms): 198 to 600 s each on 32 vCPUs (AMD EPYC, Intel Xeon).", "r²SCAN+rVV10 relaxation of a molecule in VASP, with the learned potential PET-MAD choosing the steps, 2 runs (1 to 2 atoms): 103 to 112 s each on 8 vCPUs (AMD EPYC).", "r²SCAN+rVV10 single point of a molecule in VASP, after a rough start in RPBE, 2 runs (1 to 2 atoms): 94 to 146 s each on 8 vCPUs (AMD EPYC).", "relaxations with the learned potential PET-MAD and D3(BJ) (97 atoms): 327 s on 8 vCPUs (AMD EPYC).", "search for the step's paths with the learned potential PET-MAD and D3(BJ), 2 runs (98 atoms): 2,990 to 7,989 s each on 16 vCPUs (AMD EPYC).", "starts for a second search with the learned potential PET-MAD and D3(BJ), 2 runs (98 atoms): 239 to 356 s each on 8 vCPUs (AMD EPYC, Intel Xeon).", "searches for saddles and their ends with a learned potential, and not DFT, 2 runs (98 atoms): 18 to 41 s each on one shared H100.", "single points on a second search's paths with the learned potential PET-MAD and D3(BJ), 2 runs (98 atoms): 76 to 103 s each on 4 vCPUs (AMD EPYC, Intel Xeon).", "r²SCAN+rVV10 relaxation in VASP, with the learned potential PET-MAD choosing the steps, 9 runs (97 to 98 atoms): 179 to 1,330 s each on 32 vCPUs (AMD EPYC, Intel Xeon).", "r²SCAN+rVV10 search for saddles and their ends in VASP, with the learned potential PET-MAD choosing the steps, 2 runs (98 atoms): 5,685 to 51,982 s each on 32 vCPUs (AMD EPYC).", "rev-vdW-DF2 single point of a molecule in VASP, after a rough start in RPBE (1 atoms): 72 s on 8 vCPUs (AMD EPYC).", "RPBE single point of a molecule in VASP, after a rough start in RPBE (1 atoms): 32 s on 8 vCPUs (Intel Xeon).", "HSE06-D3(BJ) single point of a molecule in VASP, after a rough start in RPBE (1 atoms): 55 s on 8 vCPUs (AMD EPYC).", "rev-vdW-DF2 single point in VASP, after a rough start in RPBE, 7 runs (97 to 98 atoms): 99 to 532 s each on 16 vCPUs (AMD EPYC, Intel Xeon).", "RPBE single point in VASP, after a rough start in RPBE, 7 runs (97 to 98 atoms): 117 to 271 s each on 16 vCPUs (AMD EPYC, Intel Xeon).", "HSE06-D3(BJ) single point in VASP, after a rough start in RPBE, 7 runs (97 to 98 atoms): 136 to 567 s each on 32 vCPUs (AMD EPYC, Intel Xeon).", "r²SCAN+rVV10 force constants by finite differences in VASP, 8 runs (97 to 98 atoms): 1,282 to 4,572 s each on 32 vCPUs (AMD EPYC, Intel Xeon).", "r²SCAN+rVV10 force constants by finite differences in VASP (1 atoms): 307 s on 8 vCPUs (AMD EPYC).", "search for open lines to the bond with the learned potential PET-MAD and D3(BJ) (98 atoms): 434 s on 16 vCPUs (AMD EPYC).", "r²SCAN+rVV10 search for a direct attack in VASP, with the learned potential PET-MAD choosing the steps, 5 runs (98 atoms): 1,848 to 4,072 s each on 32 vCPUs (AMD EPYC).", "search for an intact product with the learned potential PET-MAD and D3(BJ) (98 atoms): 569 s on 16 vCPUs (Intel Xeon)."]}